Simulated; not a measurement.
{"formula": "Cs3Cu2HgF9", "space_group": "P-3m1", "property": "magnetic ground state among collinear orders", "method": {"name": "r²SCAN", "program": "dft", "known_error": "On oxides and halides that come out as metals without a U in our tests, it told rightly whether a magnet has a net moment or is an antiferromagnet in 25 of 44, and gave moments to 32 of 38 that have no magnetic order. Its competing phases and elements may have used any of our builds. Put on one zero, their energies agreed within 0.13 meV per atom in nine of ten, but about one magnetic run in fifty ended in another state."}, "notes": ["The moments are spins alone, and a site's is that within a sphere whose radius is about 0.4 of its atom's shortest bond.", "A label such as F1 counts that element's sites, in the structure's order.", "The values with spin–orbit coupling rest on a further run, with no atom moved and the spins started along c. All the others leave it out.", "Without a U, r²SCAN can turn an insulating oxide or halide with moments into a metal.", "r²SCAN can give a metal moments that are too large, or that the real one lacks, and can choose the wrong order."], "caution": "Some of these results are doubtful; see the notes after them.", "structure": {"cell": {"a": 6.078, "c": 7.478}, "sites": [["Cs", "1a", 0, 0, 0], ["Cs", "2d", "1/3", "2/3", 0.3347], ["Cu", "2d", "1/3", "2/3", 0.8492], ["Hg", "1b", 0, 0, 0.5], ["F", "3e", 0.5, 0, 0], ["F", "6i", 0.1785, 0.8215, 0.6861]], "relaxed_in": "r²SCAN", "starting_structure": "a calculated one from the Alexandria database"}, "values": {"magnetic_order": "ferromagnetic", "kind_of_order_is_decided_in_this_method": false, "net_moment_μB_per_formula_unit": 2.0, "magnetisation_T": 0.097, "site_moments_μB": {"Cu": 0.76, "F1": 0.09, "F2": 0.04}, "spin_polarisation_at_fermi_level_percent": -100, "whole_band_gap_of_the_insulating_spin_eV": 2.22, "with_spin_orbit": {"sizes_of_spin_moments_μB": {"Cu": 0.76}, "net_spin_moment_μB_per_formula_unit": 1.99}, "without_it_on_the_same_k_points": {"sizes_of_spin_moments_μB": {"Cu": 0.76}, "net_spin_moment_μB_per_formula_unit": 2.0}, "list_of_orders": [{"order": "parallel spins", "energy_meV_per_magnetic_atom": 0}, {"order": "spins opposed in none of the Cu–Cu pairs at 4.17 Å and all at 6.29 Å", "energy_meV_per_magnetic_atom": 8.1}, {"order": "spins opposed in 1/6 of the Cu–Cu pairs at 4.17 Å and 1/3 at 6.29 Å", "energy_meV_per_magnetic_atom": 18.6}, {"order": "spins opposed in 1/3 of the Cu–Cu pairs at 4.17 Å and 1/3 at 6.29 Å", "energy_meV_per_magnetic_atom": 26}, {"order": "spins opposed in all of the Cu–Cu pairs at 4.17 Å and none at 6.29 Å", "energy_meV_per_magnetic_atom": 112}]}, "ground_state": {"method": "r²SCAN", "program": "dft", "energy_above_hull_meV_per_atom": 52}, "notes_on_the_results": {"notes": ["By their coarse meshes of k-points, the list's energies can be several meV off.", "The polarisation is averaged over about 0.1 eV, and is negative since it favours the minority spin.", "The magnetic order is undecided, since the lowest states are too close to rank with confidence. One of them has opposed spins and no net moment, and the values are for another. The pairs that F bridges at over 140° are Cu–F–Cu at 4.17 Å (180°).", "No state is clearly lower than this one, of those found from ten collinear starts. The list's distances and energies, per Cu, are from rougher runs with fewer k-points, on the structure relaxed from parallel spins. With the two compared states relaxed and with the full k-points, the best other state (spins opposed in 1/6 of the pairs at 4.17 Å and 1/3 at 6.29 Å) lies 0.4 meV per Cu lower. That is so slight that parallel spins are shown by convention. The best other state turns over less often than the simplest orders do, as with two layers up and two down, or unevenly, as with one spin in four. Against parallel spins, the lowest of the simplest lies at +10.5 meV per Cu with the full k-points. The list leaves out further states, from +32 up.", "The best other state, which lay at +18.6 meV per Cu in the rougher runs, has relaxed into a structure that differs from the ground state's by shifts of up to 0.13 Å. A start with parallel spins that is relaxed from there reaches no clearly lower form.", "The Cu ions lie on a symmetry axis and, by a rough count from the net moment, may have their d level partly filled, and no run started from a Jahn–Teller distortion that alternates from ion to ion. So r²SCAN could have missed a gap that needs such a distortion, or an order of the orbitals or charges.", "The ground state's Fermi level lies about 0.7 eV below a gap of about 0.7 eV, with 2 holes between them for every 15 atoms. It is a half-metal, with its gap in the majority spin."]}}